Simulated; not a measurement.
{"formula": "La2Rh3Sn5", "space_group": "Ibam", "property": "plasma frequency and Fermi velocity", "method": {"name": "r²SCAN", "program": "The DFT code and BoltzTraP2 26.3.1", "known_error": "In our tests on 28 metals, its plasma frequencies missed the measured ones by 13% in the median and were mostly too high, most of all in the magnets Fe and FeSn, at 1.7 and 2.6 times the measured."}, "notes": ["The sums over the Fermi surface are at 300 K, without spin–orbit coupling. The plasma frequency is Drude's, unscreened. All electrons are taken to have one mean free path λ, which isn't calculated. Correlations that make electrons heavier are left out.", "These are the figures of the magnetic order that is given, and can change much with that order."], "caution": "Some of these results are doubtful; see the notes after them.", "values": {"plasma_frequency_eV": 2.15, "rms_fermi_velocity_1e5_m_per_s": 2.97, "resistivity_times_mean_free_path_1e-16_ohm_m2": 34.3, "lowest_plasma_frequency_eV": 1.8, "highest_plasma_frequency_eV": 2.41, "resistivity_times_mean_free_path_along_best_axis_1e-16_ohm_m2": 28.8, "resistivity_times_mean_free_path_along_worst_axis_1e-16_ohm_m2": 44.8}, "structure": {"cell": {"a": 10.927, "b": 12.909, "c": 6.456}, "sites": [["La", "8j", 0.2295, 0.3579, 0], ["Rh", "4a", 0, 0, 0.25], ["Rh", "8j", 0.1075, 0.6399, 0], ["Sn", "4b", 0.5, 0, 0.25], ["Sn", "8g", 0, 0.225, 0.25], ["Sn", "8j", 0.1642, 0.0891, 0]], "relaxed_in": "r²SCAN", "starting_structure": "a measured one from the Crystallography Open Database"}, "ground_state": {"method": "r²SCAN", "program": "dft", "energy_above_hull_meV_per_atom": 0, "magnetic_order": "antiferromagnetic", "kind_of_order_is_decided_in_this_method": false}, "notes_on_the_results": {"notes": ["The plasma frequency is 2.41 eV along c, 2.20 along b and 1.80 along a, with a root mean square of 2.15.", "The resistivity times λ is 28.8 × 10⁻¹⁶ Ω m² along c, 32.8 along b and 44.8 along a, with a harmonic mean of 34.3.", "These figures aren't quite converged: between the two densest k-meshes that were used, the lowest, the middle and the highest plasma frequency differ by 0.09, 0.08 and 0.12 eV, and their root mean square by 5%.", "A check of the slopes at some points suggests that the interpolation makes the plasma frequency about 6% too low.", "The remaining notes are on the crystal's structure and ground state.", "Learned potentials relaxed some other structures of this formula and put them higher, and DFT didn't calculate them, so one may still be lower.", "The magnetic order is undecided, since the lowest states are too close to rank with confidence. DFT often gives a metal weak moments that the real one lacks, so this one's may not be real."]}, "run_times": {"this_property": ["r²SCAN single point with band energies, 38 runs (40 atoms, 128 k-points, spin-polarised): from 2.5 min (bands at 30 k-points) to 9.3 min (bands at 230 k-points) on 16 vCPUs, summing to 4.1 h.", "BoltzTraP2, band interpolation and Boltzmann transport, 5 runs (40 atoms, 26 bands): from 4 s (30 irreducible k-points) to 16 s (1,264 irreducible k-points) on 4 vCPUs (AMD EPYC), summing to 34 s.", "BoltzTraP2, band interpolation and Boltzmann transport (40 atoms, 26 bands, 3,692 irreducible k-points): 49 s on 32 vCPUs (AMD EPYC).", "Together these used 66 vCPU-hours."]}}